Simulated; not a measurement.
{"title": "A matched pair for the selective deposition of HfO₂: HfCl₄, with aniline as the inhibitor, on Cu(111) and on fluorinated HfO₂", "precursor": "HfCl₄ [hafnium tetrachloride]", "inhibitor": "aniline", "co-reactant": "H₂O [water]", "series": ["Selective deposition: HfCl₄ [hafnium tetrachloride], after aniline, on two surfaces. The first is bare Cu(111), and the second is each member in turn"], "method": "Plane-wave PAW DFT, on periodic slabs. Learned potentials quenched any glass and proposed the poses and paths, and r²SCAN+rVV10 refined the lowest, so it gives the structures, bond lengths and charges. The other functionals' energies are single points on those structures, with hybrids only where the slab has a gap. A lower pose or path may exist, and only a few sorts of first reaction were searched. On a layer those were up to three sorts at what is left of the surface, and one attack on the inhibitor.", "known_errors": "Such calculations failed our test of whether they predict a measured selectivity. A kinetic rule, which we fixed beforehand, turned their energies into a call of growth on one surface, on the other, or with no selectivity. It was right for 22 of 50 published cases (44%), where always saying “no selectivity” is right for 25. Of the 25 selective cases it got 6 and had 3 backwards, and it called 9 of the other 25 selective. Where all the functionals agreed it was right for 19 of 38. On 24 further cases it got 11, as does that same guess. This tests the slabs, the energies and that rule together, and says nothing of any one energy's accuracy. The simpler comparisons of rates that are given here weren't tested themselves, and neither they nor the methods' agreement should be read as a forecast of whether or where a film grows. Each surface is one small, ideal patch, which is taken to stay as it is. A rate is that of the most reactive site that was found, however scarce, so a face with few such sites can seem as reactive as one with many. Steps, grain boundaries, dirt, later reactions, the precursor's decomposition in the gas and the growth of nuclei are left out, so a ratio of first steps' rates isn't a film's selectivity. This method's transition states missed our check against measurements: r²SCAN+rVV10 put 18 of 19, mostly of small molecules on silicon and metals, lower against the gas than experiments do, and was off by 0.38 eV on average (76% of their mean size, or 3.7 decades in a rate at 250 °C), and rev-vdW-DF2 by 0.30 eV (59%). A second check judged r²SCAN+rVV10's mean errors by pass marks that we fixed beforehand. Its measurements are mostly of small molecules, and its desorptions mostly of weakly bound ones, near 200 K. The 55 free-energy barriers to desorption from metals were 22% off, mostly too high, which passes, but is no better than guessing one value for all (rev-vdW-DF2 was 30% off, mostly too low, and misses). Without Au and Ag r²SCAN+rVV10's error is 32%, which would miss. The 31 on bare oxides and graphite were 18% off, which passes (rev-vdW-DF2 was 29% off, and misses). The 20 prefactors of desorption were 1.5 decades off, mostly too high, which only just passes, but is no better than guessing one value for all. The 16 free-energy barriers to a first reaction on metals were 26% off, mostly too low, which misses (rev-vdW-DF2 was 26% off, mostly too low, and misses). The 14 free-energy barriers to a layer's decomposition on metals were 51% off, mostly too high, which misses, and is no better than guessing one value for all (rev-vdW-DF2 was 50% off, and misses). The worst was four times too high, in a perfect layer that left its fragments no free site, and 3 more layers gave no value. The 10 chances that a precursor reacts at a collision were 4.2 decades off, too high in 8, which misses, and is no better than guessing one value for all (rev-vdW-DF2 was 4.0 decades off, too high in 8, and misses). About half of those references are our estimates from the dose that saturates a face, whereas the calculation is for its best site. The 12 chances that H₂ or CH₄ reacts at a collision with a metal were 1.6 decades off, too high in 12, which passes (rev-vdW-DF2 was 1.0 decades off, too high in 10, and passes). The 43 full layers' densities were 27% off, which misses. On metals the outcome was right for 42 of 43 molecules that react on heating, and 18 of 27 that leave whole, which misses. Another 5 of its slowest cases hadn't ended. No rate was checked for a precursor of Mo, Ru or Hf, on a native oxide, or for any precursor on a layer. The fluorinated HfO₂ slab isn't in its lowest form. The values here count from the slab as it was prepared, unless they say otherwise.", "definitions": "Energies are electronic ones, in eV, with no zero-point term. A binding energy, a top and a reaction energy count from the surface and the molecule apart, and are negative where they lie lower. A reaction's top is its highest saddle, or what stands in for one, and its products may lie higher still. Its barrier is that top above the whole molecule's bound state, as it's given. No barrier was searched between that state and the gas or a path's start, so the desorption barrier is taken as the binding's size. A reaction's values are those of the site where its path was followed, and its product may lie lower at another. A table of the fastest reaction's rates takes each method's own fastest at each temperature. But on a layer each reaction's way in from the gas was followed too, and gives the top where it's the harder step. A layer's loss counts from the intact layer, with any co-reactant apart. It's that of one of the better-held molecules, so a weaker one may go sooner, and the last ones later. A method that has no value for it is given r²SCAN+rVV10's in the fates. Those and the uptakes are a freshly dosed layer's, before any co-reactant. A star marks what is bound to the surface, and ·H a molecule or ligand that has taken up a hydrogen.", "rates": {"about": "Rates are by transition-state theory, from each named method's energies on r²SCAN+rVV10's structures, with a value for each temperature. The spread is the range of the methods' logarithms. rev-vdW-DF2 and optB88-vdW are close kin, so their agreement shows little. Gases are ideal, with their translation, rigid rotation, symmetry number and spin. Calculated vibrations are r²SCAN+rVV10's harmonic ones, of the whole molecule and of the surface's light atoms that it engages. A small imaginary one counts as real, and any under 50 cm⁻¹ is raised to that. Vibrations from the clean face are r²SCAN+rVV10's harmonic ones for the same sort of state without the inhibitor, so they leave out any entropy that crowding takes. Estimated vibrations come from a rule of ours, which turns a gas's rigid motions into soft vibrations and is fitted to calculated ones, so their prefactors are only typical ones. On 919 calculated states, most of them outside that fit, it misses the free energy's thermal part by 12% on average (about 13-fold in a rate at 280 °C), and by far more with bulky ligands, so it's shifted to match a like calculated state where there is one. Every site is taken to cover 0.2 nm², to match the calculated one, to ignore its neighbours and to trap each molecule that strikes it while it's empty. Desorption follows from that by detailed balance. “At once” marks a constant over kT/h, about 10¹³ s⁻¹, where this theory fails and no spread is given. A reaction's rate is how fast an unreacted site is converted for good, if that were its only reaction. A product can fall back until its by-product leaves, or until a further step uses it up, which is assumed to take a second. Only the time that a site spends unreacted is counted, so a rate can exceed that step's. A layer's group that leaves as a molecule counts as lost only once it's in the gas. An H atom that splits off an arriving molecule on a metal is assumed not to return. The rate includes the wait for a molecule, so it can't exceed the collisions, and methods that all reach that limit may still differ on the barrier. Tunnelling, other conformers and a weakly bound molecule's free gliding are left out, so the spread isn't the whole error. These are single steps on an ideal face, and not rates of growth.", "celsius": [150, 250, 350], "pressures_Pa": {"precursor": 10, "inhibitor": 100, "co-reactant": 100}}, "surfaces": {"Cu(111)": {"is": "bare Cu(111)", "work_function_eV": {"r²SCAN+rVV10": 4.93}}, "fluorinated HfO₂": {"is": "amorphous HfO₂ with 6.7 F per nm²", "note": "This is one patch of 1.2 nm² of one glass, whose sites differ from each other and from other patches'.", "slab's_band_edges_from_the_vacuum_eV": {"r²SCAN+rVV10": {"highest_filled": -7.09, "lowest_empty": -2.74}, "HSE06-D3(BJ)": {"highest_filled": -7.78, "lowest_empty": -2.34}}}}, "precursor_on_the_clean_surfaces": {"Cu(111)": {"cell": "0.88 nm², 64 atoms before the gas, 4×4 k-points and 510 eV", "whole_molecule": {"held_by": "4 bonds between its Hf and the face's Cu and 3 bonds between its Cl and the face's Cu", "shortest_distances_Å": {"its Hf to the face's Cu": 2.51, "its Cl to the face's Cu": 2.43}, "its_most_stretched_bond": "Hf–Cl, by 8%", "bader_charge_of_the_bound_molecule_e": -0.3, "binding_energy_eV": {"r²SCAN+rVV10": -1.24, "rev-vdW-DF2": -0.72, "optB88-vdW": -0.78, "spread": "0.52 eV (42%)"}, "vibrations": "calculated", "desorption": {"log10_prefactor_per_second_at_250_C": 16.5, "log10_rate_constant_per_second": {"r²SCAN+rVV10": [3.0, 5.6, 7.4], "rev-vdW-DF2": [9.2, 10.6, 11.6], "optB88-vdW": [8.5, 10.1, 11.1], "spread": [6.2, 5.0, 4.2]}}}, "fastest_reaction_by_r²SCAN+rVV10_at_250_C": {"equation": "HfCl₄ → HfCl₃* + Cl*", "doubts": ["Some of these results are doubtful; see the notes after them."], "sort": "scission of its Hf–Cl bond", "lengths_at_its_top_Å": {"Hf–Cl, parting": 2.95}, "bader_charge_of_the_gas's_atoms_at_its_end_e": -0.21, "reaction_energy_eV": {"r²SCAN+rVV10": -1.19, "rev-vdW-DF2": -0.71, "optB88-vdW": -0.77, "spread": "0.48 eV (40%)"}, "vibrations": "calculated", "log10_prefactor_per_second_at_250_C": 12.8, "notes_on_the_results": {"doubts": ["By r²SCAN+rVV10 at 250 °C its product mostly falls back, so its rate rests on the assumed further step, and would be higher if that is quicker, as when its parts move apart on the metal or one of them desorbs."]}}}, "fluorinated HfO₂": {"cell": "1.19 nm², 97 atoms before the gas, 1×1 k-points and 570 eV", "doubts": ["Some of these results are doubtful; see the notes after them."], "whole_molecule": {"held_by": "2 bonds between its Hf and the face's F and 4 bonds between its Cl and the face's Hf", "shortest_distances_Å": {"its Hf to the face's F": 2.05, "its Cl to the face's Hf": 2.77}, "its_most_stretched_bond": "Hf–Cl, by 11%", "bader_charge_of_the_bound_molecule_e": 0.03, "binding_energy_eV": {"r²SCAN+rVV10": -2.31, "rev-vdW-DF2": -1.75, "optB88-vdW": -2.01, "HSE06-D3(BJ)": -2.36, "ωB97M-V": -2.4, "spread": "0.65 eV (28%)"}, "vibrations": "calculated", "desorption": {"log10_prefactor_per_second_at_250_C": 17.5, "log10_rate_constant_per_second": {"r²SCAN+rVV10": [-8.6, -3.6, -0.2], "rev-vdW-DF2": [-1.9, 1.8, 4.3], "optB88-vdW": [-5.0, -0.7, 2.2], "HSE06-D3(BJ)": [-9.2, -4.1, -0.6], "ωB97M-V": [-9.7, -4.5, -1.0], "spread": [7.8, 6.3, 5.3]}}}, "fastest_reaction_by_r²SCAN+rVV10_at_250_C": {"equation": "HfCl₄ → HfCl₃* + Cl*", "doubts": ["Some of these results are doubtful; see the notes after them."], "sort": "scission of its Hf–Cl bond", "lengths_at_its_top_Å": {"Hf–Cl, parting": 2.63, "Hf–F, forming": 2.1, "Cl–Hf, forming": 2.73}, "bader_charge_of_the_gas's_atoms_at_its_end_e": 0.11, "reaction_energy_eV": {"r²SCAN+rVV10": -1.98, "rev-vdW-DF2": -1.43, "optB88-vdW": -1.71, "HSE06-D3(BJ)": -2.06, "ωB97M-V": -2.05, "spread": "0.63 eV (32%)"}, "vibrations": "calculated and estimated", "log10_prefactor_per_second_at_250_C": 12.7, "notes_on_the_results": {"doubts": ["By r²SCAN+rVV10 at 250 °C its product mostly falls back, so its rate rests on the assumed further step, and would be higher if that is quicker.", "Its top has no imaginary vibration among the atoms that were moved, so it's very flat, or needs more of the face to move.", "Its saddle is very loose, or another motion's.", "A path with a saddle 0.15 eV lower was passed over, for its poorer product or its other stages."]}}, "other_reactions": [{"equation": "F* + HfCl₄ → Cl* + HfFCl₃", "doubts": ["Some of these results are doubtful; see the notes after them."], "r²SCAN+rVV10": {"reaction_energy_with_the_by_product_in_the_gas_eV": 0.05}, "notes_on_the_results": {"doubts": ["Its saddle is very loose, or another motion's."]}}], "notes_on_the_results": {"doubts": ["The face has rearranged under the bound molecule, in that 1 of its Hf–F bonds parted. The binding includes that, and no barrier to it was searched for."]}}}, "inhibitor_on_the_clean_surfaces": {"Cu(111)": {"cell": "0.88 nm², 64 atoms before the gas, 4×4 k-points and 510 eV", "whole_molecule": {"held_by": "1 bond between its N and the face's Cu", "shortest_distances_Å": {"its N to the face's Cu": 2.21}, "bader_charge_of_the_bound_molecule_e": 0.06, "binding_energy_eV": {"r²SCAN+rVV10": -1.18, "rev-vdW-DF2": -0.86, "optB88-vdW": -0.96, "spread": "0.32 eV (27%)"}, "vibrations": "calculated", "desorption": {"log10_prefactor_per_second_at_250_C": 17.2, "log10_rate_constant_per_second": {"r²SCAN+rVV10": [4.3, 6.8, 8.4], "rev-vdW-DF2": [8.1, 9.8, 11.0], "optB88-vdW": [6.9, 8.9, 10.2], "spread": [3.8, 3.0, 2.6]}}}, "fastest_reaction_by_r²SCAN+rVV10_at_250_C": {"equation": "aniline → NHPh* + H*, by N–H scission", "doubts": ["Some of these results are doubtful; see the notes after them."], "sort": "scission of its N–H bond", "lengths_at_its_top_Å": {"N–H, parting": 1.62}, "bader_charge_of_the_gas's_atoms_at_its_end_e": -0.78, "reaction_energy_eV": {"r²SCAN+rVV10": -0.78, "rev-vdW-DF2": -0.26, "optB88-vdW": -0.29, "spread": "0.52 eV (67%)"}, "vibrations": "calculated", "log10_prefactor_per_second_at_250_C": 12.5, "notes_on_the_results": {"doubts": ["By r²SCAN+rVV10 at 250 °C its H could return within a second, so its rate holds only if that H is carried off.", "Its reaction energy is that of a lower form of the product, to which no way was calculated."]}}, "other_reactions": [{"equation": "aniline → C₆H₆N* + H*, by C–H scission", "r²SCAN+rVV10": {"reaction_energy_eV": -0.48}}]}, "fluorinated HfO₂": {"cell": "1.19 nm², 97 atoms before the gas, 1×1 k-points and 570 eV", "doubts": ["Some of these results are doubtful; see the notes after them."], "whole_molecule": {"held_by": "1 bond between its N and the face's Hf and 1 hydrogen bond between its H and the face's F", "shortest_distances_Å": {"its N to the face's Hf": 2.37, "its H to the face's F": 1.97}, "its_most_stretched_bond": "N–C, by 4%", "bader_charge_of_the_bound_molecule_e": 0.12, "binding_energy_eV": {"r²SCAN+rVV10": -1.55, "rev-vdW-DF2": -1.36, "optB88-vdW": -1.51, "HSE06-D3(BJ)": -1.63, "ωB97M-V": -1.56, "spread": "0.27 eV (17%)"}, "vibrations": "calculated", "desorption": {"log10_prefactor_per_second_at_250_C": 17.5, "log10_rate_constant_per_second": {"r²SCAN+rVV10": [0.7, 3.9], "rev-vdW-DF2": [3.0, 5.8, 7.6], "optB88-vdW": [1.2, 4.3, 6.4], "HSE06-D3(BJ)": [-0.3, 3.1, 5.4], "ωB97M-V": [0.6, 3.8, 6.0]}}}, "fastest_reaction_by_r²SCAN+rVV10_at_250_C": {"equation": "F* + aniline → NHPh* + HF", "sort": "condensation of its N–H with the face's F", "lengths_at_its_top_Å": {"H–N, parting": 2.26, "N–Hf, forming": 2.46}, "reaction_energy_with_the_by_product_in_the_gas_eV": {"r²SCAN+rVV10": 0.96, "rev-vdW-DF2": 1.16, "optB88-vdW": 1.08, "HSE06-D3(BJ)": 0.81, "ωB97M-V": 0.81, "spread": "0.35 eV (36%)"}, "desorption_barrier_of_the_by_product_eV": {"r²SCAN+rVV10": 1.16, "rev-vdW-DF2": 1.05, "optB88-vdW": 1.1, "HSE06-D3(BJ)": 1.02, "ωB97M-V": 1.08, "spread": "0.14 eV (12%)"}, "vibrations": "calculated", "log10_prefactor_per_second_at_250_C": 12.5}, "other_reactions": [{"equation": "aniline → NHPh* + H*, by N–H scission", "r²SCAN+rVV10": {"reaction_energy_eV": -0.48}, "notes_on_the_results": {"doubts": ["At 250 °C its product mostly falls back."]}}], "notes_on_the_results": {"doubts": ["The face has rearranged under the bound molecule, in that 1 of its Hf–F bonds parted. The binding includes that, and no barrier to it was searched for."]}}}, "inhibitor_layers": {"Cu(111)": {"form": "a layer of C₆H₆N from aniline, held by N–Cu bonds (aniline → C₆H₆N* + ½ H₂)", "height_Å": 6.4, "bonds_to_the_face": {"N–Cu": {"for_each_molecule": 2.0}}, "share_of_the_face_hidden_from_above": 1.0, "widest_opening_from_above_Å": 0.1, "widest_opening_with_one_missing_Å": 1.8, "energy_of_adding_the_first_eV": {"r²SCAN+rVV10": -0.46, "rev-vdW-DF2": -0.1, "optB88-vdW": -0.18, "spread": "0.36 eV (78%)"}, "loss_by_H₂O": {"equation": "C₆H₆N* + H₂O → aniline + OH*", "doubts": ["Some of these results are doubtful; see the notes after them."], "reaction_energy_with_the_by_product_in_the_gas_eV": {"r²SCAN+rVV10": 0.24, "rev-vdW-DF2": 0.18, "optB88-vdW": 0.34, "spread": "0.16 eV (67%)"}, "the_same_with_the_product_settled_to_a_lower_form_which_the_rates_do_not_use_eV": {"r²SCAN+rVV10": 0.1, "rev-vdW-DF2": 0.03, "optB88-vdW": 0.17, "spread": "0.14 eV (140%)"}, "vibrations": "calculated", "log10_rate_per_molecule_per_second": {"r²SCAN+rVV10": [0.7, 0.9, 1.0], "rev-vdW-DF2": [-0.9, -0.4, 0.0], "optB88-vdW": [-0.5, 0.0, 0.3], "spread": [1.6, 1.3, 1.0]}, "notes_on_the_results": {"doubts": ["The layer is crowded, in that its weakest molecule gains 0.6 eV less than a lone one in r²SCAN+rVV10. Any one molecule's loss can relieve that, so a fast loss may only thin the layer."]}}, "notes_on_the_results": {"doubts": ["At 200 °C, with the inhibitor at 100 Pa and what it gives off at 0.1 Pa, this layer's free energy is about 1.2 eV a cell above that of the clean face, by r²SCAN+rVV10 and a lone molecule's thermal terms. So it would fill only with more of the inhibitor, or less of that gas."]}}, "fluorinated HfO₂": {"form": "a layer of whole aniline molecules (aniline → aniline*)", "molecules_in_the_cell": 4, "molecules_per_nm2": 3.3, "height_Å": 3.8, "bonds_to_the_face": {"N–Hf": {"for_each_molecule": 1.0, "mean_Å": 2.47}}, "share_of_the_face_hidden_from_above": 0.93, "widest_opening_from_above_Å": 1.8, "widest_opening_with_one_missing_Å": 3.7, "energy_of_adding_the_first_eV": {"r²SCAN+rVV10": -1.55, "rev-vdW-DF2": -1.36, "optB88-vdW": -1.51, "HSE06-D3(BJ)": -1.63, "ωB97M-V": -1.56, "spread": "0.27 eV (17%)"}}}, "precursor_on_a_full_layer": {"fluorinated HfO₂": {"note": "These take the layer as given, though r²SCAN+rVV10 doesn't show it to stay at 150 or 250 or 350 °C.", "cell": "1.19 nm², with 153 atoms in the slab and its layer, 1×1 k-points and a cutoff of 570 eV", "whole_molecule": {"held_by": "no bond or hydrogen bond, going by distances", "shortest_distances_Å": {"its Hf to an inhibitor's C": 3.5}, "height_of_its_Hf_above_the_undisturbed_layer's_highest_heavy_atom_Å": 1.2, "bader_charge_of_the_bound_molecule_e": -0.02, "binding_energy_eV": {"r²SCAN+rVV10": -0.55, "rev-vdW-DF2": -0.45, "optB88-vdW": -0.69, "HSE06-D3(BJ)": -0.68, "ωB97M-V": -0.63, "spread": "0.24 eV (44%)"}, "vibrations": "estimated", "desorption": {"log10_prefactor_per_second_at_250_C": 16.5, "log10_rate_constant_per_second": {"r²SCAN+rVV10": [11.2, 12.3, 12.9], "rev-vdW-DF2": [12.4, "at once", "at once"], "optB88-vdW": [9.6, 10.9, 11.8], "HSE06-D3(BJ)": [9.7, 11.0, 11.9], "ωB97M-V": [10.3, 11.5, 12.3], "spread": [2.8, null, null]}}}, "other_reactions": [{"equation": "[C₆H₇N]* + HfCl₄ → [C₆H₇N]·HfCl₄, where the inhibitor's group is in square brackets", "doubts": ["Some of these results are doubtful; see the notes after them."], "r²SCAN+rVV10": {"reaction_energy_with_the_by_product_in_the_gas_eV": 0.85}, "notes_on_the_results": {"doubts": ["Its saddle is so flat that the precursor's and the reacting atoms' vibrations show no unstable mode, so it may be only a shoulder."]}}]}}, "precursor_on_a_layer_with_one_molecule_missing": {"Cu(111)": {"note": "These take the layer as given, though r²SCAN+rVV10 doesn't show it to stay at 350 °C.", "cell": "1.48 nm², with 199 atoms in the slab and its layer, 2×2 k-points and a cutoff of 510 eV", "not_searched": ["The products of scission of its Hf–Cl bond didn't keep their bonds as DFT relaxed them."], "whole_molecule": {"held_by": "no bond or hydrogen bond, going by distances", "shortest_distances_Å": {"its Hf to an inhibitor's H": 3.23}, "height_of_its_Hf_above_the_undisturbed_layer's_highest_heavy_atom_Å": 3.1, "bader_charge_of_the_bound_molecule_e": -0.01, "binding_energy_eV": {"r²SCAN+rVV10": -0.38, "rev-vdW-DF2": -0.32, "optB88-vdW": -0.5, "spread": "0.18 eV (47%)"}, "vibrations": "estimated", "desorption": {"log10_rate_constant_per_second": {"r²SCAN+rVV10": ["at once", "at once", "at once"], "rev-vdW-DF2": ["at once", "at once", "at once"], "optB88-vdW": [11.8, 12.8, "at once"]}}}}, "fluorinated HfO₂": {"note": "These take the layer as given, though r²SCAN+rVV10 doesn't show it to stay at 150 or 250 or 350 °C.", "cell": "1.19 nm², with 139 atoms in the slab and its layer, 1×1 k-points and a cutoff of 570 eV", "doubts": ["Some of these results are doubtful; see the notes after them."], "whole_molecule": {"held_by": "bonding of its Hf to the face's F, bonding of its Cl to the face's Hf, bonding of its Hf to the face's O and hydrogen bonding of its Cl to an inhibitor's H", "shortest_distances_Å": {"its Hf to the face's O": 2.21, "its Cl to the face's Hf": 2.57, "its Hf to the face's F": 2.01}, "height_of_its_Hf_above_the_undisturbed_layer's_highest_heavy_atom_Å": -2.7, "bader_charge_of_the_bound_molecule_e": -0.05, "binding_energy_eV": {"r²SCAN+rVV10": -1.38, "rev-vdW-DF2": -1.02, "optB88-vdW": -1.26, "HSE06-D3(BJ)": -1.66, "ωB97M-V": -1.54, "spread": "0.64 eV (46%)"}, "vibrations": "estimated", "desorption": {"log10_prefactor_per_second_at_250_C": 17.9, "log10_rate_constant_per_second": {"r²SCAN+rVV10": [2.3, 5.3, 7.3], "rev-vdW-DF2": [6.6, 8.7, 10.2], "optB88-vdW": [3.7, 6.4, 8.2], "HSE06-D3(BJ)": [-1.0, 2.6], "ωB97M-V": [0.4, 3.8, 6.0]}}}, "fastest_reaction_by_r²SCAN+rVV10_at_250_C": {"equation": "F* + HfCl₄ → Cl* + HfFCl₃", "doubts": ["Some of these results are doubtful; see the notes after them."], "sort": "a swap of its Cl for the face's F", "lengths_at_its_top_Å": {"Hf–Cl, parting": 3.01, "Hf–F, forming": 2.27, "Cl–Hf, forming": 2.51}, "reaction_energy_with_the_by_product_in_the_gas_eV": {"r²SCAN+rVV10": -0.11, "rev-vdW-DF2": -0.11, "optB88-vdW": -0.12, "HSE06-D3(BJ)": -0.17, "ωB97M-V": -0.17, "spread": "0.06 eV (55%)"}, "desorption_barrier_of_the_by_product_eV": {"r²SCAN+rVV10": 2.2, "rev-vdW-DF2": 1.71, "optB88-vdW": 1.98, "HSE06-D3(BJ)": 2.38, "ωB97M-V": 2.31, "spread": "0.67 eV (30%)"}, "vibrations": "from the clean face and estimated", "log10_prefactor_per_second_at_250_C": 13.1, "notes_on_the_results": {"doubts": ["Other bonds changed too, or an inhibitor was pushed up, and the energies include that."]}}, "other_reactions": [{"equation": "[C₆H₇N]* + HfCl₄ → [C₆H₇N]·HfCl₄, where the inhibitor's group is in square brackets", "r²SCAN+rVV10": {"reaction_energy_with_the_by_product_in_the_gas_eV": 0.64}}], "notes_on_the_results": {"doubts": ["The whole precursor binds more strongly once it has entered between the inhibitors, which is listed as a reaction.", "Other bonds changed too, or an inhibitor was pushed up, and the energies include that."]}}}, "run_times": {"about": "Measured hours of all the calculations that this pair draws on, most of which other records share. A card is a GPU.", "programs": ["dft", "dft", "PET-MAD-S 1.6.0", "dft-python", "simple-dftd3 1.7"], "r²SCAN+rVV10": {"core_hours": 1046.7}, "rev-vdW-DF2": {"core_hours": 186.26}, "optB88-vdW": {"core_hours": 189.34}, "HSE06-D3(BJ)": {"core_hours": 218.46}, "ωB97M-V": {"core_hours": 691.14}, "searches, and other runs": {"core_hours": 828.72, "card_hours": 0.32}}}